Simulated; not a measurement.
{"series": "Responses to fields and strains: GaN with 8 Ca on cation sites and 8 X on cation sites, in a cell of 48 formula units, as a film at -2% strain", "what_changes": "the element X", "about": "These values are gathered from the members' own records, and the series may have further members that aren't given here. A pair of members is compared in the methods that have both. The methods disagree on it if two put it in opposite orders, each by more than any stated margin, and it's otherwise too close to tell if one is within that margin. Signs are counted likewise. A percentage is null where the mean size is within the margin. Agreement between methods doesn't show that they're right.", "quantities": [{"quantity": "the wurtzite phase's static permittivity along c", "methods_and_checks": ["DFT, for one domain at 0 K, from structures that the learned potential PET-MAD proposed. Each functional has its own relaxations. Against measurements, the static permittivity of stress-free cells in r²SCAN+rVV10 had errors of +0 to +1% (2 values) in GaN."], "members": [{"member": "Ti", "r²SCAN+rVV10": 13.24, "r²SCAN": 13.43, "PBEsol": 14.09, "LDA": 13.62}, {"member": "Zr", "r²SCAN+rVV10": 13.24, "r²SCAN": 13.41, "PBEsol": 14.01, "LDA": 13.53}, {"member": "Hf", "r²SCAN+rVV10": 12.51, "r²SCAN": 12.69, "PBEsol": 13.25, "LDA": 12.77}, {"member": "Si", "r²SCAN+rVV10": 11.84, "r²SCAN": 12.26, "PBEsol": 12.5, "LDA": 11.9}], "agreement": {"margin": 0.05, "all methods": {"on_each_member's_sign": {"agree": 4, "disagree": 0}, "on_each_pair's_order": {"agree": 5, "disagree": 0, "too_close_to_tell": 1}}, "r²SCAN against r²SCAN+rVV10": {"on_each_member's_sign": {"agree": 4, "disagree": 0}, "on_each_pair's_order": {"agree": 5, "disagree": 0, "too_close_to_tell": 1}, "mean_difference": 0.24, "mean_absolute_difference_as_percent_of_the_mean_size": 1.9, "mean_absolute_difference_in_changes_between_members_as_percent_of_their_mean_size": 15.4}, "PBEsol against r²SCAN+rVV10": {"on_each_member's_sign": {"agree": 4, "disagree": 0}, "on_each_pair's_order": {"agree": 5, "disagree": 0, "too_close_to_tell": 1}, "mean_difference": 0.755, "mean_absolute_difference_as_percent_of_the_mean_size": 5.9, "mean_absolute_difference_in_changes_between_members_as_percent_of_their_mean_size": 12.2}, "LDA against r²SCAN+rVV10": {"on_each_member's_sign": {"agree": 4, "disagree": 0}, "on_each_pair's_order": {"agree": 5, "disagree": 0, "too_close_to_tell": 1}, "mean_difference": 0.247, "mean_absolute_difference_as_percent_of_the_mean_size": 1.9, "mean_absolute_difference_in_changes_between_members_as_percent_of_their_mean_size": 20.1}}}, {"quantity": "the wurtzite phase's e33, in C/m²", "methods_and_checks": ["DFT, for one domain at 0 K, from structures that the learned potential PET-MAD proposed. Each functional has its own relaxations. This quantity wasn't checked against measurements in GaN."], "members": [{"member": "Ti", "r²SCAN+rVV10": 0.76, "r²SCAN": 0.66, "PBEsol": 0.73, "LDA": 0.84}, {"member": "Zr", "r²SCAN+rVV10": 0.93, "r²SCAN": 0.83, "PBEsol": 0.89, "LDA": 0.99}, {"member": "Hf", "r²SCAN+rVV10": 0.88, "r²SCAN": 0.79, "PBEsol": 0.84, "LDA": 0.92}, {"member": "Si", "r²SCAN+rVV10": 0.38, "r²SCAN": 0.19, "PBEsol": 0.39, "LDA": 0.53}], "agreement": {"margin": 0.015, "all methods": {"on_each_member's_sign": {"agree": 4, "disagree": 0}, "on_each_pair's_order": {"agree": 6, "disagree": 0}}, "r²SCAN against r²SCAN+rVV10": {"on_each_member's_sign": {"agree": 4, "disagree": 0}, "on_each_pair's_order": {"agree": 6, "disagree": 0}, "mean_difference": -0.12, "mean_absolute_difference_as_percent_of_the_mean_size": 16.3, "mean_absolute_difference_in_changes_between_members_as_percent_of_their_mean_size": 16.9}, "PBEsol against r²SCAN+rVV10": {"on_each_member's_sign": {"agree": 4, "disagree": 0}, "on_each_pair's_order": {"agree": 6, "disagree": 0}, "mean_difference": -0.025, "mean_absolute_difference_as_percent_of_the_mean_size": 4.1, "mean_absolute_difference_in_changes_between_members_as_percent_of_their_mean_size": 9.0}, "LDA against r²SCAN+rVV10": {"on_each_member's_sign": {"agree": 4, "disagree": 0}, "on_each_pair's_order": {"agree": 6, "disagree": 0}, "mean_difference": 0.0825, "mean_absolute_difference_as_percent_of_the_mean_size": 11.2, "mean_absolute_difference_in_changes_between_members_as_percent_of_their_mean_size": 19.8}}}, {"quantity": "the wurtzite phase's d33 with its plane clamped, in pm/V", "methods_and_checks": ["DFT, for one domain at 0 K, from structures that the learned potential PET-MAD proposed. Each functional has its own relaxations. This quantity wasn't checked against measurements in GaN."], "members": [{"member": "Ti", "r²SCAN+rVV10": 2.76, "r²SCAN": 2.41, "PBEsol": 2.78, "LDA": 3.0}, {"member": "Zr", "r²SCAN+rVV10": 3.6, "r²SCAN": 3.27, "PBEsol": 3.63, "LDA": 3.8}, {"member": "Hf", "r²SCAN+rVV10": 3.34, "r²SCAN": 3.03, "PBEsol": 3.34, "LDA": 3.45}, {"member": "Si", "r²SCAN+rVV10": 1.19, "r²SCAN": 0.62, "PBEsol": 1.3, "LDA": 1.64}], "agreement": {"margin": 0.05, "all methods": {"on_each_member's_sign": {"agree": 4, "disagree": 0}, "on_each_pair's_order": {"agree": 6, "disagree": 0}}, "r²SCAN against r²SCAN+rVV10": {"on_each_member's_sign": {"agree": 4, "disagree": 0}, "on_each_pair's_order": {"agree": 6, "disagree": 0}, "mean_difference": -0.39, "mean_absolute_difference_as_percent_of_the_mean_size": 14.3, "mean_absolute_difference_in_changes_between_members_as_percent_of_their_mean_size": 10.2}, "PBEsol against r²SCAN+rVV10": {"on_each_member's_sign": {"agree": 4, "disagree": 0}, "on_each_pair's_order": {"agree": 6, "disagree": 0}, "mean_difference": 0.04, "mean_absolute_difference_as_percent_of_the_mean_size": 1.5, "mean_absolute_difference_in_changes_between_members_as_percent_of_their_mean_size": 4.4}, "LDA against r²SCAN+rVV10": {"on_each_member's_sign": {"agree": 4, "disagree": 0}, "on_each_pair's_order": {"agree": 6, "disagree": 0}, "mean_difference": 0.25, "mean_absolute_difference_as_percent_of_the_mean_size": 9.2, "mean_absolute_difference_in_changes_between_members_as_percent_of_their_mean_size": 13.6}}}, {"quantity": "the wurtzite phase's thickness coupling kt², in %", "methods_and_checks": ["DFT, for one domain at 0 K, from structures that the learned potential PET-MAD proposed. Each functional has its own relaxations. This quantity wasn't checked against measurements in GaN."], "members": [{"member": "Ti", "r²SCAN+rVV10": 1.8, "r²SCAN": 1.3, "PBEsol": 1.6, "LDA": 2.0}, {"member": "Zr", "r²SCAN+rVV10": 2.8, "r²SCAN": 2.2, "PBEsol": 2.5, "LDA": 3.0}, {"member": "Hf", "r²SCAN+rVV10": 2.6, "r²SCAN": 2.1, "PBEsol": 2.3, "LDA": 2.7}, {"member": "Si", "r²SCAN+rVV10": 0.4, "r²SCAN": 0.1, "PBEsol": 0.5, "LDA": 0.8}], "agreement": {"margin": 0.15, "all methods": {"on_each_member's_sign": {"agree": 3, "disagree": 0, "too_close_to_tell": 1}, "on_each_pair's_order": {"agree": 5, "disagree": 0, "too_close_to_tell": 1}}, "r²SCAN against r²SCAN+rVV10": {"on_each_member's_sign": {"agree": 3, "disagree": 0, "too_close_to_tell": 1}, "on_each_pair's_order": {"agree": 5, "disagree": 0, "too_close_to_tell": 1}, "mean_difference": -0.475, "mean_absolute_difference_as_percent_of_the_mean_size": 25.0, "mean_absolute_difference_in_changes_between_members_as_percent_of_their_mean_size": 11.2}, "PBEsol against r²SCAN+rVV10": {"on_each_member's_sign": {"agree": 4, "disagree": 0}, "on_each_pair's_order": {"agree": 6, "disagree": 0}, "mean_difference": -0.175, "mean_absolute_difference_as_percent_of_the_mean_size": 11.8, "mean_absolute_difference_in_changes_between_members_as_percent_of_their_mean_size": 16.3}, "LDA against r²SCAN+rVV10": {"on_each_member's_sign": {"agree": 4, "disagree": 0}, "on_each_pair's_order": {"agree": 6, "disagree": 0}, "mean_difference": 0.225, "mean_absolute_difference_as_percent_of_the_mean_size": 11.8, "mean_absolute_difference_in_changes_between_members_as_percent_of_their_mean_size": 11.2}}}, {"quantity": "the wurtzite phase's C33, in GPa", "methods_and_checks": ["DFT, for one domain at 0 K, from structures that the learned potential PET-MAD proposed. Each functional has its own relaxations. Against measurements, the stiffness of stress-free cells in r²SCAN+rVV10 had errors of −2 to +5% (5 values) in GaN."], "members": [{"member": "Ti", "r²SCAN+rVV10": 277.0, "r²SCAN": 274.0, "PBEsol": 263.0, "LDA": 280.0}, {"member": "Zr", "r²SCAN+rVV10": 257.0, "r²SCAN": 255.0, "PBEsol": 245.0, "LDA": 260.0}, {"member": "Hf", "r²SCAN+rVV10": 263.0, "r²SCAN": 260.0, "PBEsol": 250.0, "LDA": 267.0}, {"member": "Si", "r²SCAN+rVV10": 317.0, "r²SCAN": 308.0, "PBEsol": 301.0, "LDA": 324.0}], "agreement": {"margin": 1.5, "all methods": {"on_each_member's_sign": {"agree": 4, "disagree": 0}, "on_each_pair's_order": {"agree": 6, "disagree": 0}}, "r²SCAN against r²SCAN+rVV10": {"on_each_member's_sign": {"agree": 4, "disagree": 0}, "on_each_pair's_order": {"agree": 6, "disagree": 0}, "mean_difference": -4.25, "mean_absolute_difference_as_percent_of_the_mean_size": 1.5, "mean_absolute_difference_in_changes_between_members_as_percent_of_their_mean_size": 10.8}, "PBEsol against r²SCAN+rVV10": {"on_each_member's_sign": {"agree": 4, "disagree": 0}, "on_each_pair's_order": {"agree": 6, "disagree": 0}, "mean_difference": -13.8, "mean_absolute_difference_as_percent_of_the_mean_size": 4.9, "mean_absolute_difference_in_changes_between_members_as_percent_of_their_mean_size": 6.7}, "LDA against r²SCAN+rVV10": {"on_each_member's_sign": {"agree": 4, "disagree": 0}, "on_each_pair's_order": {"agree": 6, "disagree": 0}, "mean_difference": 4.25, "mean_absolute_difference_as_percent_of_the_mean_size": 1.5, "mean_absolute_difference_in_changes_between_members_as_percent_of_their_mean_size": 6.7}}}]}